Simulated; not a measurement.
{"formula": "La3Cu2Si4", "space_group": "C2/m", "property": "Bader charges", "method": {"name": "r²SCAN, with Bader's analysis of the density", "program": "our DFT code", "known_error": "In our tests on over 100 crystals, our DFT code's and VASP's mean charges of an element differed by 0.01 e in the median, and by about 0.3 e at most, in perchlorates, where our DFT code's match a calculation with all the electrons."}, "notes": ["Sites are numbered by element in the order of the structure's list, and are given only where an element's atoms differ by 0.05 e or more.", "A Bader charge is not an oxidation state: in a salt it's usually smaller, and in an alloy it also counts how the atoms share the space.", "Our own script averages the atoms' charges, and gives any maximum of the density on a bond between two like atoms of a non-metal or metalloid to those atoms.", "Electrons between the atoms, as in an electride, count as an atom's unless the density has a maximum there."], "values": {"mean_charges_e": {"La": 1.49, "Cu": -0.57, "Si": -0.84}, "charges_of_unlike_sites_e": {"Si1": -0.87, "Si2": -0.81}, "mean_basin_volumes_Å3": {"La": 22.5, "Cu": 17.7, "Si": 22.6}}, "structure": {"cell": {"a": 11.285, "b": 4.139, "c": 8.352, "beta": 97.56}, "sites": [["La", "2a", 0, 0, 0], ["La", "4i", 0.3378, 0, 0.3332], ["Cu", "4i", 0.3894, 0, 0.7193], ["Si", "4i", 0.0587, 0, 0.3874], ["Si", "4i", 0.2818, 0, 0.94]], "relaxed_in": "r²SCAN", "starting_structure": "a calculated one from the Alexandria database"}, "ground_state": {"method": "r²SCAN", "program": "our DFT code", "energy_above_hull_meV_per_atom": 0, "magnetic_order": "none"}, "run_times": {"this_property": ["Our DFT code, r²SCAN single point with Bader charges (9 atoms, 480 k-points): 14 s on 16 vCPUs (AMD EPYC)."]}}